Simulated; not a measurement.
{"formula": "Na3Ce3PuS8", "space_group": "R-3m", "property": "band gap", "method": {"name": "HSE06, without phonons or spin–orbit coupling", "program": "dft", "known_error": "We have no test on such magnets, and in our tests on four magnetic dioxides of actinides HSE06 missed the measured gap by 0.3 eV on average."}, "notes": ["HSE06 with spin–orbit coupling isn't set up here for magnets.", "Spin–orbit coupling, which is left out, splits a partly filled f shell, and may change this gap markedly.", "Coordinates of k are in the reciprocal axes of the conventional cell.", "The remaining notes are on the crystal's structure and ground state.", "r²SCAN leaves the 4f electron of trivalent Ce at the Fermi level, which can make an insulator a metal. A partly filled 4f shell has several states in r²SCAN, and a calculation can end in one that is up to 0.1 eV per atom above the lowest.", "A partly filled 5f shell has several states in r²SCAN, and a calculation can end in one that is up to 0.1 eV per atom above the lowest, with another gap and another ranking of the magnetic orders.", "r²SCAN+rVV10 can give a metal moments that are too large, or that the real one lacks, and can choose the wrong order."], "caution": "The crystal's structure or ground state is in some doubt; see the notes after the results.", "values": {"band_gap_eV": 1.33, "gap_type": "direct", "valence_top_at": "zone-boundary point k = (0, 0, 1.5)", "conduction_bottom_at": "zone-boundary point k = (0, 0, 1.5)", "least_direct_gap_eV": 1.33, "band_gap_with_spin_orbit_eV": null}, "structure": {"cell": {"a": 8.241, "c": 19.464}, "sites": [["Na", "9d", 0.5, 0, 0.5], ["Ce", "9e", 0.5, 0, 0], ["Pu", "3a", 0, 0, 0], ["S", "6c", 0, 0, 0.2542], ["S", "18h", 0.1628, 0.8372, 0.0756]], "relaxed_in": "r²SCAN+rVV10", "starting_structure": "a calculated one from the Alexandria database"}, "ground_state": {"method": "r²SCAN+rVV10", "program": "dft", "energy_above_hull_meV_per_atom": 29, "band_gap_eV": 0.0, "magnetic_order": "ferromagnetic", "kind_of_order_is_decided_in_this_method": false}, "notes_on_the_results": {"notes": ["Both edges belong to the majority spin.", "The structure was relaxed as a metal's, since r²SCAN+rVV10 leaves it no gap.", "The remaining notes are on the crystal's structure and ground state.", "The ground state's moments on plutonium are the spins alone, without the orbital moments that spin–orbit coupling brings. The real moments on plutonium, and their order, may be quite different, or they may vanish.", "The magnetic order is undecided, since the lowest states are too close to rank with confidence.", "The ground state's Fermi level lies less than 0.1 eV below a gap of about 0.4 eV, with 1 hole between them for every 15 atoms. r²SCAN puts the filled 5f levels of plutonium too high and the empty ones too low, which can close a gap, and then makes its magnetic order unreliable.", "A further run with spin–orbit coupling ended with markedly other moments than the ground state's, which may or may not be the coupling's doing."]}, "run_times": {"this_property": ["HSE06 single point with band energies (15 atoms, 48 k-points, bands at 5 k-points, spin-polarised): 30 min on 32 vCPUs (Intel Xeon).", "PBEsol+U single point, 2 runs (15 atoms, 9 k-points, spin-polarised): 2.0 to 6.8 min each on 4 vCPUs (Intel Xeon).", "PBEsol+U search for the lowest filling of the orbitals (15 atoms, 9 k-points, spin-polarised, light settings): 20 min on 4 vCPUs (Intel Xeon).", "HSE06 single point with band energies, with its SCF unconverged, 2 runs (15 atoms, 48 k-points, bands at 5 k-points, spin-polarised): 3.0 to 9.7 min each on 32 vCPUs.", "Together these used 25 vCPU-hours."]}}